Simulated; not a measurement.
{"formula": "CsPuBr6", "space_group": "R-3m", "property": "orbital make-up of the electronic states", "method": {"name": "r²SCAN+U (U = 1 eV on Pu), with Löwdin's projections of the states", "program": "dft", "known_error": "We haven't tested it with a U on an f shell, and without a U another choice of orbitals often changes a share by 10 to 60% of itself, and typically moves a centre by 0.1 eV, or by 0.3 for an early metal's d and 0.7 for a metal's p."}, "notes": ["The DFT code projects the states on free atoms' orbitals, made orthogonal by Löwdin's method, and our own script averages over energy, so counts and shares are approximate.", "A shell's centre is the mean energy of the middle 80% of its filled states, over all its element's atoms, and its marks are the means around their 10% and 90% points. Its count includes its share of the bonds, so a formally empty shell has one too.", "Energies are from the valence-band top, and states are counted down to −12 eV, or −17 for Cs 5p, Pu 6d and Br 4p. A shell may have gaps between its marks, so its centre is a mean and needn't be a level. Weight in a distant band can pull a mark far out, and the centre too.", "The U lowers the filled states of the shell that it acts on and raises the empty ones, so these figures depend on its size.", "In reality the 5f states of Pu are much changed by spin–orbit coupling and by correlation, which are left out, so their figures are only a rough guide.", "The shares of the highest filled and the lowest empty state are means over any states that are degenerate with them. Those within 0.3 eV can differ, since a flatter band nearby can outweigh that state.", "The rest of the states lies in shells that aren't named, such as most elements' outer s, or in no orbital, as between the atoms. Most metals' empty p shells aren't projected on, so their neighbours' counts and shares take in part of that weight.", "The empty d shell of Cs isn't projected on, so the other atoms' shares take in part of that weight.", "The d shell of Pu is wide enough to take in part of the neighbours' states, so its weight in the filled states can be too high.", "These states are calculated without spin–orbit coupling, which would split Br 4p and Cs 5p.", "The remaining notes are on the crystal's structure and ground state.", "r²SCAN+U can choose the wrong magnetic order, or give one to a crystal that really has none."], "caution": "The crystal's structure or ground state is in some doubt; see the notes after the results.", "values": {"filled_shells": {"Cs 5p": {"electrons_per_atom": 6.0, "centre_eV": -6.88, "lower_mark_eV": -6.9, "upper_mark_eV": -6.9}, "Pu 6d": {"electrons_per_atom": 2.5, "centre_eV": null, "lower_mark_eV": null, "upper_mark_eV": -1.7}, "Pu 5f": {"electrons_per_atom": 4.9, "centre_eV": -2.04, "lower_mark_eV": -2.5, "upper_mark_eV": -0.9}, "Br 4p": {"electrons_per_atom": 5.2, "centre_eV": -1.46, "lower_mark_eV": -2.7, "upper_mark_eV": -0.5}}, "shares_within_0.3_eV_of_the_valence_band_top_percent": {"Br 4p": 97, "Pu 5f": 2}, "shares_within_0.3_eV_of_the_conduction_band_bottom_percent": {"Pu 5f": 53, "Br 4p": 45, "the rest": 2}, "shares_of_the_highest_filled_state_percent": {"Br 4p": 100}, "shares_of_the_lowest_empty_state_percent": {"Pu 5f": 61, "Br 4p": 37, "the rest": 2}}, "structure": {"cell": {"a": 10.629, "c": 9.539}, "sites": [["Cs", "3a", 0, 0, 0], ["Pu", "3b", 0, 0, 0.5], ["Br", "18h", 0.1186, 0.8814, 0.665]], "relaxed_in": "r²SCAN+U (U = 1 eV on Pu)", "starting_structure": "a calculated one from the Alexandria database"}, "ground_state": {"method": "r²SCAN+U", "program": "dft", "energy_above_hull_meV_per_atom": 96, "magnetic_order": "antiferromagnetic"}, "notes_on_the_results": {"notes": ["Part of Pu 6d lies far down, among the s bands, which pull its lower mark down to −13.8 eV, and can pull its centre too, which comes out at −4.41 eV, so neither is given as a value.", "The highest energy at which Cs 5p holds most of the states is −6.85 eV, and the next band begins 3.55 eV above that.", "The remaining notes are on the crystal's structure and ground state.", "The ground state's moments on plutonium are the spins alone, without the orbital moments that spin–orbit coupling brings. The real moments on plutonium, and their order, may be quite different, or they may vanish.", "In its magnetic order, a distortion strains the crystal by up to 0.2% and shifts atoms by up to 0.01 Å, which is averaged out in the structure that is given.", "The electrons with a U may settle in several states, and this is the lowest that a search found in this cell."]}, "run_times": {"this_property": ["r²SCAN+U single point with density of states (16 atoms, 60 k-points, 378-point k-mesh for the density of states, spin-polarised): 89 s on 16 vCPUs (Intel Xeon)."]}}